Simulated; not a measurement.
{"formula": "Y3Mg2", "space_group": "P4/mmm", "property": "magnetic moments under pressure", "method": {"name": "r²SCAN, from cells of slightly less and more volume with the shape and atoms relaxed, at 0 K", "program": "dft", "known_error": "In our tests of r²SCAN on three strongly magnetic metals, the net moment's fall with pressure was within 12% of the measured one in two of them, but three times too small in YFe₂, and in 29 crystals whose d ln m/d ln V was 1 or more, another meta-GGA found no magnetic order in half, and typically differed by a factor of two in the rest."}, "notes": ["The remaining notes are on the crystal's structure and ground state.", "r²SCAN can give a metal moments that are too large, or that the real one lacks, and can choose the wrong order."], "values": {"log_moment_slope_with_log_volume": 0.65, "hydrostatic_bulk_modulus_GPa": 42.6}, "structure": {"cell": {"a": 3.796, "c": 20.111}, "sites": [["Y", "1a", 0, 0, 0], ["Y", "1d", 0.5, 0.5, 0.5], ["Y", "2g", 0, 0, 0.1907], ["Y", "2g", 0, 0, 0.3843], ["Mg", "2h", 0.5, 0.5, 0.0955], ["Mg", "2h", 0.5, 0.5, 0.2868]], "relaxed_in": "r²SCAN", "starting_structure": "a calculated one from the Alexandria database"}, "ground_state": {"method": "r²SCAN", "program": "dft", "energy_above_hull_meV_per_atom": 8, "magnetic_order": "antiferromagnetic"}, "notes_on_the_results": {"notes": ["With 2% less and more volume (steps of 0.02 in ln V), and the shape and atoms relaxed, in the same magnetic order, the pressure changes by +0.88 and −0.83 GPa, which is a bulk modulus of 42.6 GPa. Each 1% of volume changes a by 0.34% and c by 0.31%.", "The integral of the spin density's size, which is 0.31 μB per atom, changes by −1.34% when squeezed and by +1.26% when stretched, so d ln m/d ln V is 0.65."]}, "run_times": {"this_property": ["r²SCAN relaxation in a fixed cell, 5 runs (10 atoms, 324 k-points, spin-polarised): from 24 s (1 step) to 73 s (3 steps) on 16 vCPUs, summing to 4.1 min."]}}